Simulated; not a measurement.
{"series": "On ScF₃(100) at its sixfold site, one Sc atom takes one I after another", "what_changes": "their number", "about": "These values are gathered from the members' own records, and the series may have further members that aren't given here. A pair of members is compared in the methods that have both. The methods disagree on it if two put it in opposite orders, each by more than any stated margin, and it's otherwise too close to tell if one is within that margin. Signs are counted likewise. A percentage is null where the mean size is within the margin. Agreement between methods doesn't show that they're right.", "quantities": [{"quantity": "the energy to take up the last ligand from its acid, in eV", "methods_and_checks": ["A model of a step in thermal atomic layer etching. Materials and reagents are varied systematically, so this pair needn't be a known or workable etch. Each value is the energy of its equation's right side less the left, so a large positive one is a very unfavourable step. What isn't in square brackets is a gas. Each gas is the one written molecule, though some would condense or form dimers, as those of Al and Ga do strongly. Plane-wave PAW DFT, with no zero-point terms. Learned potentials proposed the structures, r²SCAN+rVV10 converged them, and any other method is a single point on those. RPBE has no dispersion term, so can put a state that dispersion binds, as it does a large adsorbed molecule, far too high. This sort missed our check against the temperatures at which chlorosilanes and TiCl₄ begin to etch fluoride powders, which tests only an order. Over 17 cases, the energy of an atom's whole removal from one flat face in r²SCAN+rVV10 put 28 of 38 like pairs (74%) in the measured order, where the mark was 75% and chance gives 50%. Those cases rest on seven slabs, and no other ligand or sort of surface was tested. With two or more ligands on the atom, one search alone can miss a far lower form. "], "members": [{"member": "1", "note": "[surface] + HI → [Sc with 1 I] + HF. Its own record lists a doubt.", "r²SCAN+rVV10": -0.01, "HSE06-D3(BJ)": 0.08, "rev-vdW-DF2": 0.3, "RPBE": 0.94, "ωB97M-V": -0.05}, {"member": "2", "note": "[Sc with 1 I] + HI → [Sc with 2 I] + HF. Its own record lists a doubt.", "r²SCAN+rVV10": 0.1, "HSE06-D3(BJ)": -0.15, "rev-vdW-DF2": 0.16, "RPBE": 0.28, "ωB97M-V": 0.1}, {"member": "3", "note": "[Sc with 2 I] + HI → [Sc with 3 I] + HF. By a learned potential, the surface with 3 I on its Sc atom and 3 F fewer is metastable by about 1.0 eV. Its own record lists a doubt.", "r²SCAN+rVV10": 0.88, "HSE06-D3(BJ)": 0.88, "rev-vdW-DF2": 1.07, "RPBE": 1.66, "ωB97M-V": 0.91}], "agreement": {"margin": 0.03, "all methods but RPBE": {"on_each_member's_sign": {"agree": 1, "disagree": 2}, "on_each_pair's_order": {"agree": 2, "disagree": 1}}, "all methods": {"on_each_member's_sign": {"agree": 1, "disagree": 2}, "on_each_pair's_order": {"agree": 2, "disagree": 1}}, "HSE06-D3(BJ) against r²SCAN+rVV10": {"on_each_member's_sign": {"agree": 1, "disagree": 1, "too_close_to_tell": 1}, "on_each_pair's_order": {"agree": 2, "disagree": 1}, "mean_difference": -0.0533, "mean_absolute_difference_as_percent_of_the_mean_size": 34.3, "mean_absolute_difference_in_changes_between_members_as_percent_of_their_mean_size": 38.2}, "rev-vdW-DF2 against r²SCAN+rVV10": {"on_each_member's_sign": {"agree": 2, "disagree": 0, "too_close_to_tell": 1}, "on_each_pair's_order": {"agree": 2, "disagree": 1}, "mean_difference": 0.187, "mean_absolute_difference_as_percent_of_the_mean_size": 56.6, "mean_absolute_difference_in_changes_between_members_as_percent_of_their_mean_size": 28.1}, "ωB97M-V against r²SCAN+rVV10": {"on_each_member's_sign": {"agree": 2, "disagree": 0, "too_close_to_tell": 1}, "on_each_pair's_order": {"agree": 3, "disagree": 0}, "mean_difference": -0.00333, "mean_absolute_difference_as_percent_of_the_mean_size": 7.1, "mean_absolute_difference_in_changes_between_members_as_percent_of_their_mean_size": 7.9}, "RPBE against r²SCAN+rVV10": {"on_each_member's_sign": {"agree": 2, "disagree": 0, "too_close_to_tell": 1}, "on_each_pair's_order": {"agree": 2, "disagree": 1}, "mean_difference": 0.637, "mean_absolute_difference_as_percent_of_the_mean_size": 192.9, "mean_absolute_difference_in_changes_between_members_as_percent_of_their_mean_size": 86.5}}}, {"quantity": "the energy for the atom to leave with its ligands, in eV", "methods_and_checks": ["A model of a step in thermal atomic layer etching. Materials and reagents are varied systematically, so this pair needn't be a known or workable etch. Each value is the energy of its equation's right side less the left, so a large positive one is a very unfavourable step. What isn't in square brackets is a gas. Each gas is the one written molecule, though some would condense or form dimers, as those of Al and Ga do strongly. Plane-wave PAW DFT, with no zero-point terms. Learned potentials proposed the structures, r²SCAN+rVV10 converged them, and any other method is a single point on those. RPBE has no dispersion term, so can put a state that dispersion binds, as it does a large adsorbed molecule, far too high. This sort missed our check against the temperatures at which chlorosilanes and TiCl₄ begin to etch fluoride powders, which tests only an order. Over 17 cases, the energy of an atom's whole removal from one flat face in r²SCAN+rVV10 put 28 of 38 like pairs (74%) in the measured order, where the mark was 75% and chance gives 50%. Those cases rest on seven slabs, and no other ligand or sort of surface was tested. With two or more ligands on the atom, one search alone can miss a far lower form. "], "members": [{"member": "1", "note": "[Sc with 1 I] → [vacancy] + ScF₂I. Its own record lists a doubt.", "r²SCAN+rVV10": 4.74, "HSE06-D3(BJ)": 5.08, "rev-vdW-DF2": 4.29, "RPBE": 3.46, "ωB97M-V": 4.82}, {"member": "2", "note": "[Sc with 2 I] → [vacancy] + ScFI₂. Its own record lists a doubt.", "r²SCAN+rVV10": 4.86, "HSE06-D3(BJ)": 5.36, "rev-vdW-DF2": 4.42, "RPBE": 3.45, "ωB97M-V": 4.98}, {"member": "3", "note": "[Sc with 3 I] → [vacancy] + ScI₃. By a learned potential, the surface with 3 I on its Sc atom and 3 F fewer is metastable by about 1.0 eV. Its own record lists a doubt.", "r²SCAN+rVV10": 4.21, "HSE06-D3(BJ)": 4.61, "rev-vdW-DF2": 3.64, "RPBE": 2.09, "ωB97M-V": 4.37}], "agreement": {"margin": 0.03, "all methods but RPBE": {"on_each_member's_sign": {"agree": 3, "disagree": 0}, "on_each_pair's_order": {"agree": 3, "disagree": 0}}, "all methods": {"on_each_member's_sign": {"agree": 3, "disagree": 0}, "on_each_pair's_order": {"agree": 2, "disagree": 0, "too_close_to_tell": 1}}, "HSE06-D3(BJ) against r²SCAN+rVV10": {"on_each_member's_sign": {"agree": 3, "disagree": 0}, "on_each_pair's_order": {"agree": 3, "disagree": 0}, "mean_difference": 0.413, "mean_absolute_difference_as_percent_of_the_mean_size": 9.0, "mean_absolute_difference_in_changes_between_members_as_percent_of_their_mean_size": 24.6}, "rev-vdW-DF2 against r²SCAN+rVV10": {"on_each_member's_sign": {"agree": 3, "disagree": 0}, "on_each_pair's_order": {"agree": 3, "disagree": 0}, "mean_difference": -0.487, "mean_absolute_difference_as_percent_of_the_mean_size": 10.6, "mean_absolute_difference_in_changes_between_members_as_percent_of_their_mean_size": 20.0}, "ωB97M-V against r²SCAN+rVV10": {"on_each_member's_sign": {"agree": 3, "disagree": 0}, "on_each_pair's_order": {"agree": 3, "disagree": 0}, "mean_difference": 0.12, "mean_absolute_difference_as_percent_of_the_mean_size": 2.6, "mean_absolute_difference_in_changes_between_members_as_percent_of_their_mean_size": 12.3}, "RPBE against r²SCAN+rVV10": {"on_each_member's_sign": {"agree": 3, "disagree": 0}, "on_each_pair's_order": {"agree": 2, "disagree": 0, "too_close_to_tell": 1}, "mean_difference": -1.6, "mean_absolute_difference_as_percent_of_the_mean_size": 34.8, "mean_absolute_difference_in_changes_between_members_as_percent_of_their_mean_size": 129.2}}}, {"quantity": "the energy of the whole removal from this site, in eV", "methods_and_checks": ["A model of a step in thermal atomic layer etching. Materials and reagents are varied systematically, so this pair needn't be a known or workable etch. Each value is the energy of its equation's right side less the left, so a large positive one is a very unfavourable step. What isn't in square brackets is a gas. Each gas is the one written molecule, though some would condense or form dimers, as those of Al and Ga do strongly. Plane-wave PAW DFT, with no zero-point terms. Learned potentials proposed the structures, r²SCAN+rVV10 converged them, and any other method is a single point on those. RPBE has no dispersion term, so can put a state that dispersion binds, as it does a large adsorbed molecule, far too high. This sort missed our check against the temperatures at which chlorosilanes and TiCl₄ begin to etch fluoride powders, which tests only an order. Over 17 cases, the energy of an atom's whole removal from one flat face in r²SCAN+rVV10 put 28 of 38 like pairs (74%) in the measured order, where the mark was 75% and chance gives 50%. Those cases rest on seven slabs, and no other ligand or sort of surface was tested. With two or more ligands on the atom, one search alone can miss a far lower form. "], "members": [{"member": "1", "note": "[surface] + HI → [vacancy] + ScF₂I + HF. Its own record lists a doubt.", "r²SCAN+rVV10": 4.73, "HSE06-D3(BJ)": 5.16, "rev-vdW-DF2": 4.59, "RPBE": 4.4, "ωB97M-V": 4.77}, {"member": "2", "note": "[surface] + 2 HI → [vacancy] + ScFI₂ + 2 HF. Its own record lists a doubt.", "r²SCAN+rVV10": 4.94, "HSE06-D3(BJ)": 5.29, "rev-vdW-DF2": 4.87, "RPBE": 4.67, "ωB97M-V": 5.03}, {"member": "3", "note": "[surface] + 3 HI → [vacancy] + ScI₃ + 3 HF. Its own record lists a doubt.", "r²SCAN+rVV10": 5.19, "HSE06-D3(BJ)": 5.43, "rev-vdW-DF2": 5.17, "RPBE": 4.97, "ωB97M-V": 5.33}], "agreement": {"margin": 0.03, "all methods but RPBE": {"on_each_member's_sign": {"agree": 3, "disagree": 0}, "on_each_pair's_order": {"agree": 3, "disagree": 0}}, "all methods": {"on_each_member's_sign": {"agree": 3, "disagree": 0}, "on_each_pair's_order": {"agree": 3, "disagree": 0}}, "HSE06-D3(BJ) against r²SCAN+rVV10": {"on_each_member's_sign": {"agree": 3, "disagree": 0}, "on_each_pair's_order": {"agree": 3, "disagree": 0}, "mean_difference": 0.34, "mean_absolute_difference_as_percent_of_the_mean_size": 6.9, "mean_absolute_difference_in_changes_between_members_as_percent_of_their_mean_size": 41.3}, "rev-vdW-DF2 against r²SCAN+rVV10": {"on_each_member's_sign": {"agree": 3, "disagree": 0}, "on_each_pair's_order": {"agree": 3, "disagree": 0}, "mean_difference": -0.0767, "mean_absolute_difference_as_percent_of_the_mean_size": 1.5, "mean_absolute_difference_in_changes_between_members_as_percent_of_their_mean_size": 26.1}, "ωB97M-V against r²SCAN+rVV10": {"on_each_member's_sign": {"agree": 3, "disagree": 0}, "on_each_pair's_order": {"agree": 3, "disagree": 0}, "mean_difference": 0.09, "mean_absolute_difference_as_percent_of_the_mean_size": 1.8, "mean_absolute_difference_in_changes_between_members_as_percent_of_their_mean_size": 21.7}, "RPBE against r²SCAN+rVV10": {"on_each_member's_sign": {"agree": 3, "disagree": 0}, "on_each_pair's_order": {"agree": 3, "disagree": 0}, "mean_difference": -0.273, "mean_absolute_difference_as_percent_of_the_mean_size": 5.5, "mean_absolute_difference_in_changes_between_members_as_percent_of_their_mean_size": 23.9}}}, {"quantity": "the energy of the whole removal from the bulk crystal, in eV", "methods_and_checks": ["A model of a step in thermal atomic layer etching. Materials and reagents are varied systematically, so this pair needn't be a known or workable etch. Each value is the energy of its equation's right side less the left, so a large positive one is a very unfavourable step. What isn't in square brackets is a gas. Each gas is the one written molecule, though some would condense or form dimers, as those of Al and Ga do strongly. Plane-wave PAW DFT, with no zero-point terms. Learned potentials proposed the structures, r²SCAN+rVV10 converged them, and any other method is a single point on those. RPBE has no dispersion term, so can put a state that dispersion binds, as it does a large adsorbed molecule, far too high. This sort missed our check against the temperatures at which chlorosilanes and TiCl₄ begin to etch fluoride powders, which tests only an order. Over 17 cases, the energy of an atom's whole removal from one flat face in r²SCAN+rVV10 put 28 of 38 like pairs (74%) in the measured order, where the mark was 75% and chance gives 50%. Those cases rest on seven slabs, and no other ligand or sort of surface was tested. With two or more ligands on the atom, one search alone can miss a far lower form. "], "members": [{"member": "1", "note": "[Sc's share of the crystal] + HI → ScF₂I + HF. Its own record lists a doubt.", "r²SCAN+rVV10": 3.92, "HSE06-D3(BJ)": 3.78, "rev-vdW-DF2": 3.52, "RPBE": 2.68, "ωB97M-V": 3.96}, {"member": "2", "note": "[Sc's share of the crystal] + 2 HI → ScFI₂ + 2 HF. Its own record lists a doubt.", "r²SCAN+rVV10": 4.14, "HSE06-D3(BJ)": 3.91, "rev-vdW-DF2": 3.8, "RPBE": 2.95, "ωB97M-V": 4.22}, {"member": "3", "note": "[Sc's share of the crystal] + 3 HI → ScI₃ + 3 HF. Its own record lists a doubt.", "r²SCAN+rVV10": 4.38, "HSE06-D3(BJ)": 4.05, "rev-vdW-DF2": 4.09, "RPBE": 3.25, "ωB97M-V": 4.52}], "agreement": {"margin": 0.03, "all methods but RPBE": {"on_each_member's_sign": {"agree": 3, "disagree": 0}, "on_each_pair's_order": {"agree": 3, "disagree": 0}}, "all methods": {"on_each_member's_sign": {"agree": 3, "disagree": 0}, "on_each_pair's_order": {"agree": 3, "disagree": 0}}, "HSE06-D3(BJ) against r²SCAN+rVV10": {"on_each_member's_sign": {"agree": 3, "disagree": 0}, "on_each_pair's_order": {"agree": 3, "disagree": 0}, "mean_difference": -0.233, "mean_absolute_difference_as_percent_of_the_mean_size": 5.6, "mean_absolute_difference_in_changes_between_members_as_percent_of_their_mean_size": 41.3}, "rev-vdW-DF2 against r²SCAN+rVV10": {"on_each_member's_sign": {"agree": 3, "disagree": 0}, "on_each_pair's_order": {"agree": 3, "disagree": 0}, "mean_difference": -0.343, "mean_absolute_difference_as_percent_of_the_mean_size": 8.3, "mean_absolute_difference_in_changes_between_members_as_percent_of_their_mean_size": 23.9}, "ωB97M-V against r²SCAN+rVV10": {"on_each_member's_sign": {"agree": 3, "disagree": 0}, "on_each_pair's_order": {"agree": 3, "disagree": 0}, "mean_difference": 0.0867, "mean_absolute_difference_as_percent_of_the_mean_size": 2.1, "mean_absolute_difference_in_changes_between_members_as_percent_of_their_mean_size": 21.7}, "RPBE against r²SCAN+rVV10": {"on_each_member's_sign": {"agree": 3, "disagree": 0}, "on_each_pair's_order": {"agree": 3, "disagree": 0}, "mean_difference": -1.19, "mean_absolute_difference_as_percent_of_the_mean_size": 28.6, "mean_absolute_difference_in_changes_between_members_as_percent_of_their_mean_size": 23.9}}}, {"quantity": "the energy to take up the last ligand from another reagent, in eV", "methods_and_checks": ["A model of a step in thermal atomic layer etching. Materials and reagents are varied systematically, so this pair needn't be a known or workable etch. Each value is the energy of its equation's right side less the left, so a large positive one is a very unfavourable step. What isn't in square brackets is a gas. Each gas is the one written molecule, though some would condense or form dimers, as those of Al and Ga do strongly. Plane-wave PAW DFT, with no zero-point terms. Learned potentials proposed the structures, r²SCAN+rVV10 converged them, and any other method is a single point on those. RPBE has no dispersion term, so can put a state that dispersion binds, as it does a large adsorbed molecule, far too high. This sort missed our check against the temperatures at which chlorosilanes and TiCl₄ begin to etch fluoride powders, which tests only an order. Over 17 cases, the energy of an atom's whole removal from one flat face in r²SCAN+rVV10 put 28 of 38 like pairs (74%) in the measured order, where the mark was 75% and chance gives 50%. Those cases rest on seven slabs, and no other ligand or sort of surface was tested. With two or more ligands on the atom, one search alone can miss a far lower form. "], "members": [{"member": "1", "note": "[surface] + SiI₄ → [Sc with 1 I] + SiFI₃. Its own record lists a doubt.", "r²SCAN+rVV10": -0.58, "HSE06-D3(BJ)": -0.3, "rev-vdW-DF2": -0.2, "RPBE": 0.46, "ωB97M-V": -0.62}, {"member": "2", "note": "[Sc with 1 I] + SiI₄ → [Sc with 2 I] + SiFI₃. Its own record lists a doubt.", "r²SCAN+rVV10": -0.47, "HSE06-D3(BJ)": -0.52, "rev-vdW-DF2": -0.34, "RPBE": -0.21, "ωB97M-V": -0.48}, {"member": "3", "note": "[Sc with 2 I] + SiI₄ → [Sc with 3 I] + SiFI₃. By a learned potential, the surface with 3 I on its Sc atom and 3 F fewer is metastable by about 1.0 eV. Its own record lists a doubt.", "r²SCAN+rVV10": 0.31, "HSE06-D3(BJ)": 0.51, "rev-vdW-DF2": 0.57, "RPBE": 1.18, "ωB97M-V": 0.34}], "agreement": {"margin": 0.03, "all methods but RPBE": {"on_each_member's_sign": {"agree": 3, "disagree": 0}, "on_each_pair's_order": {"agree": 2, "disagree": 1}}, "all methods": {"on_each_member's_sign": {"agree": 2, "disagree": 1}, "on_each_pair's_order": {"agree": 2, "disagree": 1}}, "HSE06-D3(BJ) against r²SCAN+rVV10": {"on_each_member's_sign": {"agree": 3, "disagree": 0}, "on_each_pair's_order": {"agree": 2, "disagree": 1}, "mean_difference": 0.143, "mean_absolute_difference_as_percent_of_the_mean_size": 39.0, "mean_absolute_difference_in_changes_between_members_as_percent_of_their_mean_size": 37.1}, "rev-vdW-DF2 against r²SCAN+rVV10": {"on_each_member's_sign": {"agree": 3, "disagree": 0}, "on_each_pair's_order": {"agree": 2, "disagree": 1}, "mean_difference": 0.257, "mean_absolute_difference_as_percent_of_the_mean_size": 56.6, "mean_absolute_difference_in_changes_between_members_as_percent_of_their_mean_size": 28.1}, "ωB97M-V against r²SCAN+rVV10": {"on_each_member's_sign": {"agree": 3, "disagree": 0}, "on_each_pair's_order": {"agree": 3, "disagree": 0}, "mean_difference": -0.00667, "mean_absolute_difference_as_percent_of_the_mean_size": 5.9, "mean_absolute_difference_in_changes_between_members_as_percent_of_their_mean_size": 7.9}, "RPBE against r²SCAN+rVV10": {"on_each_member's_sign": {"agree": 2, "disagree": 1}, "on_each_pair's_order": {"agree": 2, "disagree": 1}, "mean_difference": 0.723, "mean_absolute_difference_as_percent_of_the_mean_size": 159.6, "mean_absolute_difference_in_changes_between_members_as_percent_of_their_mean_size": 87.6}}}, {"quantity": "the energy of the whole removal from this site by that reagent, in eV", "methods_and_checks": ["A model of a step in thermal atomic layer etching. Materials and reagents are varied systematically, so this pair needn't be a known or workable etch. Each value is the energy of its equation's right side less the left, so a large positive one is a very unfavourable step. What isn't in square brackets is a gas. Each gas is the one written molecule, though some would condense or form dimers, as those of Al and Ga do strongly. Plane-wave PAW DFT, with no zero-point terms. Learned potentials proposed the structures, r²SCAN+rVV10 converged them, and any other method is a single point on those. RPBE has no dispersion term, so can put a state that dispersion binds, as it does a large adsorbed molecule, far too high. This sort missed our check against the temperatures at which chlorosilanes and TiCl₄ begin to etch fluoride powders, which tests only an order. Over 17 cases, the energy of an atom's whole removal from one flat face in r²SCAN+rVV10 put 28 of 38 like pairs (74%) in the measured order, where the mark was 75% and chance gives 50%. Those cases rest on seven slabs, and no other ligand or sort of surface was tested. With two or more ligands on the atom, one search alone can miss a far lower form. "], "members": [{"member": "1", "note": "[surface] + SiI₄ → [vacancy] + ScF₂I + SiFI₃. Its own record lists a doubt.", "r²SCAN+rVV10": 4.16, "HSE06-D3(BJ)": 4.78, "rev-vdW-DF2": 4.09, "RPBE": 3.92, "ωB97M-V": 4.19}, {"member": "2", "note": "[surface] + 2 SiI₄ → [vacancy] + ScFI₂ + 2 SiFI₃. Its own record lists a doubt.", "r²SCAN+rVV10": 3.8, "HSE06-D3(BJ)": 4.54, "rev-vdW-DF2": 3.87, "RPBE": 3.7, "ωB97M-V": 3.88}, {"member": "3", "note": "[surface] + 3 SiI₄ → [vacancy] + ScI₃ + 3 SiFI₃. Its own record lists a doubt.", "r²SCAN+rVV10": 3.47, "HSE06-D3(BJ)": 4.31, "rev-vdW-DF2": 3.67, "RPBE": 3.52, "ωB97M-V": 3.6}], "agreement": {"margin": 0.03, "all methods but RPBE": {"on_each_member's_sign": {"agree": 3, "disagree": 0}, "on_each_pair's_order": {"agree": 3, "disagree": 0}}, "all methods": {"on_each_member's_sign": {"agree": 3, "disagree": 0}, "on_each_pair's_order": {"agree": 3, "disagree": 0}}, "HSE06-D3(BJ) against r²SCAN+rVV10": {"on_each_member's_sign": {"agree": 3, "disagree": 0}, "on_each_pair's_order": {"agree": 3, "disagree": 0}, "mean_difference": 0.733, "mean_absolute_difference_as_percent_of_the_mean_size": 19.2, "mean_absolute_difference_in_changes_between_members_as_percent_of_their_mean_size": 31.9}, "rev-vdW-DF2 against r²SCAN+rVV10": {"on_each_member's_sign": {"agree": 3, "disagree": 0}, "on_each_pair's_order": {"agree": 3, "disagree": 0}, "mean_difference": 0.0667, "mean_absolute_difference_as_percent_of_the_mean_size": 3.0, "mean_absolute_difference_in_changes_between_members_as_percent_of_their_mean_size": 39.1}, "ωB97M-V against r²SCAN+rVV10": {"on_each_member's_sign": {"agree": 3, "disagree": 0}, "on_each_pair's_order": {"agree": 3, "disagree": 0}, "mean_difference": 0.08, "mean_absolute_difference_as_percent_of_the_mean_size": 2.1, "mean_absolute_difference_in_changes_between_members_as_percent_of_their_mean_size": 14.5}, "RPBE against r²SCAN+rVV10": {"on_each_member's_sign": {"agree": 3, "disagree": 0}, "on_each_pair's_order": {"agree": 3, "disagree": 0}, "mean_difference": -0.0967, "mean_absolute_difference_as_percent_of_the_mean_size": 3.4, "mean_absolute_difference_in_changes_between_members_as_percent_of_their_mean_size": 42.0}}}]}